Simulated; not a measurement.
{"material": "amorphous Al₉₅La₅ oxynitride with 50% N", "nominal_atomic_percent": {"Al": 43.18, "La": 2.27, "N": 27.27, "O": 27.27}, "how_its_cells_were_made": "The learned potential PET-MAD-S 1.6 cooled 6 melts of about 99 atoms (starting temperature 3300 to 3900 K) at 73 to 86 K/ps, with its pressure corrected to DFT's, to 45% of their starting temperature, and then to 300 K in a few ps. VASP, in r²SCAN+rVV10 without spin, then relaxed each glass's atoms and volume at 0 K. Springs kept the hot anions from pairing. So fast a quench leaves more disorder than a real glass has, and the composition may really crystallise or unmix.", "cell": "Number 4 of 6. One cell's values scatter about the glass's.", "atoms_in_the_cell": {"Al": 43, "La": 2, "N": 27, "O": 27}, "structure": {"method": "A learned potential's quench, last relaxed in r²SCAN+rVV10 by our DFT code.", "cubic_cell_side_angstrom": 10.373, "positions_angstrom": {"Al": [[6.18, 4.35, 0.0], [6.89, 6.93, 8.07], [8.72, 3.79, 1.71], [7.62, 9.87, 0.39], [1.74, 5.82, 1.16], [4.53, 1.13, 4.19], [4.34, 10.12, 1.47], [9.84, 7.82, 9.36], [9.25, 0.44, 5.79], [7.13, 6.93, 3.48], [6.8, 9.69, 5.36], [5.52, 1.25, 9.17], [8.87, 5.0, 9.05], [4.35, 5.75, 9.09], [0.74, 3.33, 10.04], [4.48, 0.01, 7.06], [6.34, 3.63, 3.41], [2.98, 4.51, 6.54], [8.2, 2.24, 9.71], [9.42, 8.79, 1.91], [7.52, 9.81, 8.04], [1.3, 6.05, 8.48], [2.04, 8.31, 2.93], [4.68, 8.92, 9.44], [4.59, 7.18, 1.48], [1.59, 8.82, 0.1], [10.09, 3.26, 7.27], [4.55, 8.45, 4.27], [3.62, 3.84, 1.37], [3.04, 5.62, 3.61], [10.24, 0.56, 8.82], [7.91, 6.76, 1.03], [5.53, 5.73, 5.49], [5.92, 2.01, 1.46], [8.81, 4.85, 4.76], [1.57, 0.02, 4.84], [1.86, 8.96, 7.58], [2.18, 1.71, 7.58], [8.46, 1.09, 3.37], [10.11, 6.23, 3.29], [1.26, 6.99, 5.41], [2.89, 1.17, 9.97], [9.39, 7.47, 6.64]], "La": [[1.2, 2.85, 3.32], [6.75, 2.67, 6.45]], "N": [[1.26, 1.74, 9.25], [8.46, 0.45, 9.39], [3.84, 1.39, 8.3], [8.76, 7.24, 2.65], [0.95, 7.38, 7.19], [1.13, 6.94, 10.15], [1.97, 8.59, 4.71], [6.21, 0.6, 7.55], [8.61, 8.29, 0.26], [0.27, 4.5, 8.63], [6.95, 5.17, 4.33], [3.12, 9.78, 0.09], [7.57, 2.53, 2.5], [3.89, 8.59, 2.49], [4.86, 10.01, 5.3], [8.49, 9.17, 6.56], [1.73, 4.0, 1.0], [6.45, 2.53, 10.09], [7.99, 5.03, 0.41], [10.29, 0.74, 4.26], [9.67, 4.45, 3.13], [7.64, 0.9, 5.0], [0.6, 9.3, 8.99], [1.48, 6.53, 2.88], [9.79, 6.43, 5.14], [5.75, 10.2, 0.17], [8.73, 6.69, 8.24]], "O": [[6.44, 8.36, 4.18], [5.47, 3.8, 1.86], [4.71, 4.44, 6.34], [6.28, 6.86, 1.83], [1.89, 0.18, 6.66], [9.9, 1.41, 7.21], [3.7, 8.94, 7.87], [6.27, 6.89, 6.49], [9.53, 2.79, 0.44], [2.96, 5.54, 8.04], [4.42, 6.6, 4.35], [4.39, 7.27, 10.07], [9.06, 3.59, 5.89], [6.11, 5.55, 8.88], [0.83, 9.04, 1.76], [4.37, 4.41, 10.16], [6.42, 8.5, 8.69], [2.25, 5.5, 5.27], [2.76, 1.11, 4.09], [1.78, 3.16, 6.65], [5.41, 2.62, 4.52], [3.8, 1.99, 0.89], [8.39, 3.38, 8.35], [3.21, 3.89, 3.27], [8.38, 10.23, 2.04], [3.55, 5.81, 1.76], [5.23, 0.79, 2.61]]}}, "density": {"method": "The volume that VASP's r²SCAN+rVV10 gave after the learned potential's quench.", "known_error": "It was 4% from the measured density (root mean square) in 45 oxide glasses and dense films.", "g_per_cm3": 3.34}, "thermal_conductivity": {"method": "Calculated by the harmonic theory of Allen and Feldman, in r²SCAN+rVV10 without spin, by our plane-wave PAW DFT code. That relaxed the cell's atoms again at its volume, to 0.003 eV/Å, and found its force constants by perturbation theory, at 500 eV and Γ. They were interpolated to 4×4×4 wavevectors, with the long-ranged forces of the Born charges. A mode's diffusivity sums its couplings to the others by the heat flux, and we gave that sum's delta function a Gaussian's standard deviation of 1.6 meV, which is four spacings of the lower half of the modes. The modes have Bose–Einstein statistics, and the structure is frozen at every temperature. Anharmonicity, the long free paths of sound waves, any electrons' heat and a film's interfaces are left out.", "known_error": "It usually reads low, and it failed its check on films. For about 55 bulk oxide glasses at room temperature, it gave a median 0.8 of the measured value, and 0.65 to 1.1 for eight in ten. About a quarter of those were measured as diffusivities, which we multiplied by our own heat capacities. For 19 oxide and nitride films the median was 0.8 too, but that range was 0.5 to 1.6, and it predicted the changes between one laboratory's films no better than assuming none. In–Zn and In–Ga–Zn oxides read 0.45 to 0.75, and no oxide of Hf or Zr could be checked. Other temperatures are nearly unchecked, and the cold values can be much lower still, as Si₃N₄'s was at 100 K.", "at_300_k_w_per_m_k": 1.41, "along_x_y_and_z_at_300_k_w_per_m_k": [1.41, 1.34, 1.48], "by_temperature_w_per_m_k": {"100 K": 0.498, "150 K": 0.824, "200 K": 1.08, "250 K": 1.27, "300 K": 1.41, "400 K": 1.59, "500 K": 1.69, "600 K": 1.75}}, "dielectric_response": {"method": "Perturbation theory in r²SCAN+rVV10 by our DFT code, on a shifted 2×2×2 mesh, with the ions' part from the harmonic modes at Γ. One soft mode can dominate that part in a cell.", "known_error": "These weren't themselves checked against measurements. In 356 oxide cells both constants were a median 2% above those of a method in VASP, whose static constant erred by about 25% against measured oxides. That one was 1.6 to 1.8 times too high for five of nine films with much La or Zr, and only 0.4 to 0.6 of the four highest measured constants, those of Nb₂O₅, SrTa₂O₆, LaLuO₃ and a bismuth borate.", "electronic_dielectric_constant": 3.7, "static_dielectric_constant": 11.5, "mean_born_charges_e": {"Al": 2.64, "La": 4.0, "N": -2.42, "O": -2.08}}, "run_times": ["r²SCAN+rVV10 relaxation, perturbation theory with a field and Allen–Feldman sums in our DFT code (99 atoms): 314 s on 16 vCPUs (AMD EPYC)."]}